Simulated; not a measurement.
{"formula": "Pd2Cu5Au5", "space_group": "C2/m", "property": "plasma frequency and Fermi velocity", "method": {"name": "r²SCAN", "program": "The DFT code and BoltzTraP2 26.3.1", "known_error": "In our tests on 28 metals, its plasma frequencies missed the measured ones by 13% in the median and were mostly too high, most of all in the magnets Fe and FeSn, at 1.7 and 2.6 times the measured."}, "notes": ["BoltzTraP2 interpolated the bands from 7591 irreducible k-points. The sums over the Fermi surface are at 300 K, without spin–orbit coupling. The plasma frequency is Drude's, unscreened. All electrons are taken to have one mean free path λ, which isn't calculated. Correlations that make electrons heavier are left out."], "values": {"plasma_frequency_eV": 6.32, "rms_fermi_velocity_1e5_m_per_s": 9.19, "resistivity_times_mean_free_path_1e-16_ohm_m2": 11.8, "lowest_plasma_frequency_eV": 5.55, "highest_plasma_frequency_eV": 6.94, "resistivity_times_mean_free_path_along_best_axis_1e-16_ohm_m2": 9.92, "resistivity_times_mean_free_path_along_worst_axis_1e-16_ohm_m2": 15.2}, "structure": {"cell": {"a": 12.491, "b": 4.456, "c": 7.338, "beta": 120.39}, "sites": [["Pd", "4i", 0.1595, 0, 0.8052], ["Cu", "2a", 0, 0, 0], ["Cu", "4i", 0.0772, 0, 0.3959], ["Cu", "4i", 0.2368, 0, 0.2209], ["Au", "2d", 0, 0.5, 0.5], ["Au", "4i", 0.3207, 0, 0.6375], ["Au", "4i", 0.4133, 0, 0.0714]], "relaxed_in": "r²SCAN", "starting_structure": "a calculated one from the Alexandria database"}, "ground_state": {"method": "r²SCAN", "program": "dft", "energy_above_hull_meV_per_atom": 55, "magnetic_order": "none"}, "notes_on_the_results": {"notes": ["The plasma frequency is 6.94 eV at 13° from the normal to the ab plane, 6.40 along b and 5.55 at 13° from a, with a root mean square of 6.32. On their own k-mesh, these sums have 0.27 states per eV and atom at the Fermi level.", "The resistivity times λ is 9.92 × 10⁻¹⁶ Ω m² at 15° from the normal to the ab plane, 11.5 along b and 15.2 at 15° from a, with a harmonic mean of 11.8."]}, "run_times": {"this_property": ["r²SCAN single point with band energies, 22 runs (12 atoms, 288 k-points): from 14 s (bands at 477 k-points) to 78 s (bands at 759 k-points) on 16 vCPUs, summing to 15 min.", "BoltzTraP2, band interpolation and Boltzmann transport, 4 runs (12 atoms): from 11 s (5 bands, 137 irreducible k-points) to 44 s (6 bands, 2,341 irreducible k-points) on 4 vCPUs (AMD EPYC), summing to 89 s.", "BoltzTraP2, band interpolation and Boltzmann transport (12 atoms, 6 bands, 7,591 irreducible k-points): 6.1 min on 32 vCPUs (AMD EPYC).", "Together these used 7.3 vCPU-hours."]}}